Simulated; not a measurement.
{"formula": "C12H14CaN8", "space_group": "P2_1/c", "property": "one free layer's structure and bands, and the energy to peel it off the crystal", "method": {"name": "r²SCAN+rVV10, with HSE06 for the gap that is marked so", "program": "dft", "known_error": "In our tests its exfoliation energies lay within the wide scatter of measurements for three crystals and 35% under the one measurement for a fourth, the gaps of 11 monolayers were on average a fifth narrower than tunnelling spectra give on a substrate (which itself narrows them), and the ionisation energies of three dichalcogenides were within 0.15 eV of the usual values on a substrate, so that with the narrow gaps their affinities came out 0.4 to 0.6 eV too large, while wide-gap BN's ionisation energy was 1.5 eV too small. Those tests were all without HSE06."}, "notes": ["Energies are for each Å² that the layer has in the crystal.", "The layers touch through hydrogen atoms and may be held by hydrogen bonds, which hold none of the crystals in our tests.", "X lies along the layer's a, and Y along its b.", "The layer's values leave out spin–orbit coupling.", "The shortest contact between the crystal's layers is C–H.", "The layer was relaxed with about 14 Å of vacuum between its images, keeping its symmetry, and wasn't tested for distortions or unstable vibrations. Its cell is converged to about 0.3% by its stress, with any steps made between relaxations in fixed cells.", "The space group and the ground state are the bulk crystal's, as are the sizes of the errors in the later notes, though their warnings about the method hold for the layer too.", "The remaining notes are on the crystal's structure and ground state.", "The gap in r²SCAN+rVV10 is typically 20 to 30% too narrow, by our tests."], "caution": "Some of these results are doubtful; see the notes after them.", "structure": {"free_layer": {"layer_group_in_its_standard_setting": "p2_1/b11", "cell": {"a": 8.266, "b": 10.107, "gamma": 90.0}, "columns": ["element", "x", "y", "height_Å"], "atoms": [["Ca", 0.0, 0.0, 0.0], ["Ca", 0.5, 0.5, 0.0], ["C", 0.1787, 0.7855, -2.603], ["C", 0.3213, 0.2855, -2.603], ["C", 0.21, 0.1841, -2.526], ["C", 0.29, 0.6841, -2.526], ["C", 0.7332, 0.3935, -2.501], ["C", 0.7668, 0.8935, -2.501], ["C", 0.5187, 0.9582, -2.02], ["C", 0.9813, 0.4582, -2.02], ["C", 0.6286, 0.042, -1.459], ["C", 0.8714, 0.542, -1.459], ["C", 0.2117, 0.733, -0.557], ["C", 0.2883, 0.233, -0.557], ["C", 0.7117, 0.767, 0.557], ["C", 0.7883, 0.267, 0.557], ["C", 0.1286, 0.458, 1.459], ["C", 0.3714, 0.958, 1.459], ["C", 0.0187, 0.5418, 2.02], ["C", 0.4813, 0.0418, 2.02], ["C", 0.2332, 0.1065, 2.501], ["C", 0.2668, 0.6065, 2.501], ["C", 0.71, 0.3159, 2.526], ["C", 0.79, 0.8159, 2.526], ["C", 0.6787, 0.7145, 2.603], ["C", 0.8213, 0.2145, 2.603], ["N", 0.6087, 0.8653, -2.686], ["N", 0.8913, 0.3653, -2.686], ["N", 0.7162, 0.5012, -1.757], ["N", 0.7838, 0.0012, -1.757], ["N", 0.1286, 0.8173, -1.334], ["N", 0.3714, 0.3173, -1.334], ["N", 0.1877, 0.1511, -1.206], ["N", 0.3123, 0.6511, -1.206], ["N", 0.6877, 0.3489, 1.206], ["N", 0.8123, 0.8489, 1.206], ["N", 0.6286, 0.6827, 1.334], ["N", 0.8714, 0.1827, 1.334], ["N", 0.2162, 0.9988, 1.757], ["N", 0.2838, 0.4988, 1.757], ["N", 0.1087, 0.6347, 2.686], ["N", 0.3913, 0.1347, 2.686], ["H", 0.1343, 0.837, -3.476], ["H", 0.3657, 0.337, -3.476], ["H", 0.1495, 0.1309, -3.32], ["H", 0.3505, 0.6309, -3.32], ["H", 0.562, 0.7837, -3.121], ["H", 0.938, 0.2837, -3.121], ["H", 0.6365, 0.3318, -2.866], ["H", 0.8635, 0.8318, -2.866], ["H", 0.1114, 0.4554, -1.995], ["H", 0.3886, 0.9554, -1.995], ["H", 0.6044, 0.1273, -0.847], ["H", 0.8956, 0.6273, -0.847], ["H", 0.6969, 0.769, -0.516], ["H", 0.8031, 0.269, -0.516], ["H", 0.1969, 0.731, 0.516], ["H", 0.3031, 0.231, 0.516], ["H", 0.1044, 0.3727, 0.847], ["H", 0.3956, 0.8727, 0.847], ["H", 0.6114, 0.0446, 1.995], ["H", 0.8886, 0.5446, 1.995], ["H", 0.1365, 0.1682, 2.866], ["H", 0.3635, 0.6682, 2.866], ["H", 0.062, 0.7163, 3.121], ["H", 0.438, 0.2163, 3.121], ["H", 0.6495, 0.3691, 3.32], ["H", 0.8505, 0.8691, 3.32], ["H", 0.6343, 0.663, 3.476], ["H", 0.8657, 0.163, 3.476]], "relaxed_in": "r²SCAN+rVV10"}, "bulk_crystal": {"cell": {"a": 8.862, "b": 8.554, "c": 10.191, "beta": 114.61}, "sites": [["Ca", "2a", 0, 0, 0], ["C", "4e", 0.0912, 0.2216, 0.7619], ["C", "4e", 0.1972, 0.0658, 0.3729], ["C", "4e", 0.2081, 0.1784, 0.4734], ["C", "4e", 0.2797, 0.6949, 0.1713], ["C", "4e", 0.3627, 0.6623, 0.5402], ["C", "4e", 0.4308, 0.6371, 0.1881], ["N", "4e", 0.1222, 0.1301, 0.2374], ["N", "4e", 0.14, 0.1849, 0.9019], ["N", "4e", 0.2387, 0.6791, 0.5791], ["N", "4e", 0.4815, 0.7297, 0.1044], ["H", "4e", 0.032, 0.1384, 0.6758], ["H", "4e", 0.1968, 0.654, 0.2171], ["H", "4e", 0.2385, 0.5544, 0.889], ["H", "4e", 0.2581, 0.1704, 0.5895], ["H", "4e", 0.3696, 0.574, 0.4674], ["H", "4e", 0.4154, 0.2101, 0.4143], ["H", "4e", 0.5057, 0.5407, 0.249]], "relaxed_in": "r²SCAN+rVV10", "starting_structure": "a measured one from the Crystallography Open Database"}}, "values": {"exfoliation_energy_meV_per_Å2": 22.0, "exfoliation_energy_meV_per_atom": 27, "exfoliation_energy_without_relaxing_the_layer_meV_per_Å2": 31.4, "layer_band_gap_eV": 4.43, "layer_gap_is_direct": null, "layer_least_direct_gap_eV": 4.44, "layer_least_direct_gap_at": "Γ", "layer_band_gap_hse06_eV": 4.73, "layer_ionisation_energy_eV": 4.81, "layer_electron_affinity_eV": 0.38, "layer_magnetic_order": "none", "layer_thickness_between_outermost_nuclei_Å": 6.95, "layer_strain_when_freed_percent": {"least": -3.4, "greatest": -0.8}, "layer_spacing_in_the_crystal_Å": 8.06, "shortest_contact_between_layers_Å": 2.18}, "ground_state": {"method": "r²SCAN+rVV10", "program": "dft", "energy_above_hull_meV_per_atom": 163, "magnetic_order": "none"}, "notes_on_the_results": {"notes": ["The layer changes its shape when it's freed, with atoms moving by up to 2.8 Å.", "The layer's gap comes out indirect, with its valence top at Γ and its conduction bottom at a point 0.7 of the way from Γ to Y, but by under 0.1 eV, too little for the method to settle.", "In HSE06, by the DFT code, at the same positions and without spin–orbit coupling, the layer's gap is 4.73 eV, direct or nearly so. The crystal's gap in HSE06 is 5.21 eV."]}, "run_times": {"this_property": ["r²SCAN+rVV10 single point, 14 runs (70 atoms): from 10 s (36 k-points) to 21 s (9 k-points, cell with vacuum) on 16 vCPUs (AMD EPYC), summing to 3.2 min.", "r²SCAN+rVV10 relaxation in a fixed cell, 9 runs (70 atoms): from 28 s (36 k-points, 9 steps) to 88 s (9 k-points, cell with vacuum, 19 steps) on 16 vCPUs (AMD EPYC), summing to 7.6 min.", "r²SCAN+rVV10 single point with band energies, 3 runs (70 atoms, 9 k-points, cell with vacuum): from 25 s (bands at 24 k-points) to 54 s (bands at 27 k-points) on 16 vCPUs (AMD EPYC), summing to 2.0 min.", "HSE06 single point with band energies, 2 runs (70 atoms): 29 s (12 k-points, bands at 1 k-point) and 56 s (4 k-points, bands at 2 k-points, cell with vacuum) on 32 vCPUs (AMD EPYC).", "Together these used 4.2 vCPU-hours."]}}